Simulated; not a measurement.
{"title": "First ligand exchange, on α-cristobalite SiO₂(101) with 4.9 single silanols per nm²: W(NtBu)₂(NMe₂)₂ binds at O–H and loses NMe₂ as HNMe₂", "sort": "first ligand exchange", "process": "Steps of this sort occur in a precursor's half-cycle of atomic layer deposition. These molecules and this surface are one of many combinations that were calculated for comparison, and need not be a working process.", "equation": "O–H* + W(NtBu)₂(NMe₂)₂ → O–W(NtBu)₂(NMe₂)* + HNMe₂", "notation": "A star marks what is bound to the surface. NtBu is tert-butylimido and NMe₂ is dimethylamido.", "surface": "α-cristobalite SiO₂(101) with 4.9 single silanols per nm²", "molecules": ["W(NtBu)₂(NMe₂)₂, bis(tert-butylimido)bis(dimethylamido)tungsten (BTBMW)", "HNMe₂, dimethylamine"], "series": [{"series": "on several surfaces: W(NtBu)₂(NMe₂)₂ binds at X–H and loses NMe₂ as HNMe₂", "what_changes": "the surface", "here": "α-cristobalite SiO₂(101) with 4.9 single silanols per nm²"}, {"series": "on α-cristobalite SiO₂(101) with 4.9 single silanols per nm²: M(NtBu)₂(NMe₂)₂ binds at O–H and loses NMe₂ as HNMe₂", "what_changes": "the central atom M", "here": "W"}], "method": {"slab": "The slab was cut from the bulk crystal, with two sheets of tetrahedra. Its lowest layers are held at the bulk's places, and their cut bonds are capped with H. Its top was annealed with the learned potential PET-MAD-S 1.6, and r²SCAN+rVV10 then chose among several forms. The cell has r²SCAN+rVV10's own lattice constants. For this record DFT relaxed all but the 40 held atoms of the slab's 112 (Si₃₂H₁₆O₆₄), in a periodic cell of 12.86 by 12.86 Å at 99° (1.63 nm²) that is 30 Å high.", "dft": "Plane-wave PAW DFT in our DFT code, with a cutoff of 540 eV (around which the plane waves fade out), the Γ point alone, Gaussian smearing of 0.01 eV and a dipole correction. Each gas is one molecule in a box, at the same cutoff. Structures were converged on r²SCAN+rVV10's own forces, to 0.03 eV/Å unless a doubt says otherwise, by our optimiser, in which a learned potential only chooses the next point. Each energy is then a single point with a search for lower electronic states, magnetic ones included. The values in HSE06-D3(BJ), rev-vdW-DF2, RPBE and ωB97M-V are such single points on r²SCAN+rVV10's structures, and not those methods' own minima or saddles. RPBE has no dispersion term, so can put a state that dispersion binds, as it does a large adsorbed molecule, far too high.", "search": "Paths were searched with the potential PET-MAD (PET-MAD-S 1.6, learned from r²SCAN without spin), with D3(BJ) added. From 16 choices of reacting atoms it relaxed 224 poses with the bonds half made, tried to climb from 32 of them to saddles, and drove the bonds from 20 other starts, and found 33 paths, repeats included. The choices were of these sorts: at an OH bonded to one Si, with that group's own hydrogen; at an OH bonded to one Si, with the proton of a neighbour, an OH bonded to one Si; at an OH bonded to one Si, with that group's own hydrogen, from a start that also touches an OH bonded to one Si. A second learned potential made 184 further searches for saddles and relaxed 200 poses of the adsorbed gas. The path that is given began as the second potential's proposal. 6 of the lowest paths were then tried in DFT. The record gives one that runs downhill from the gas if there is one, and otherwise the lowest, preferring those without side reactions. Each saddle has a negative curvature in DFT, and was followed down on both sides. A lower path, or another reaction altogether, may exist. Any barrier between the gas and the path's start wasn't searched for in DFT.", "zero_point_terms": "They are harmonic, from the vibrations of 19 atoms at and around the reacting bonds, with all the others held. Each is for r²SCAN+rVV10's own states, and needn't suit a method whose value is between others. None is given for a value whose free molecule isn't wholly among those atoms.", "warnings": "The optimiser's points go through the program's interface for dynamics, which can warn of a trajectory's energy whenever the search jumps to an unrelated structure. A real change of electronic state at a given structure shows against its single point, and is then listed as a doubt."}, "known_errors": ["This sort of step missed our check against measurements. Against 4 measured apparent activation energies, of silanes with silica's OH and of water with Al–CH₃, with zero-point terms added, r²SCAN+rVV10 was off by 0.27 eV on average (31% of their mean size), and too low in 2. On the same structures the error was 0.26 eV (30%) in HSE06-D3(BJ), 0.28 eV (33%) in rev-vdW-DF2, 0.48 eV (56%) in RPBE. Of 5 differences over 0.3 eV between those cases, r²SCAN+rVV10 had the right sign in 3, and was off by 0.45 eV (55%) on average. One reference was measured in supercritical CO₂, and one is our slope through two measured rates. No barrier of a metal precursor, or on a nitride, was checked. As a rough test of energies, one molecule's ligand exchanges in r²SCAN+rVV10 released this share of a whole cycle's measured heat, which includes the film's condensation: 72% for Al₂O₃.", "In 97 random steps of this kind, searched with one potential, a second search with twice the tries found a path more than 0.1 eV lower, or one with no barrier, in 16, where barriers averaged 0.9 eV. Three slower ones hadn't ended, and neither search can find a mechanism that wasn't among its routes.", "On our structures, mostly of non-metals, VASP's single points repeated 133 of r²SCAN+rVV10's barriers to 0.008 eV on average (1% of their mean size), and 159 reaction energies to 0.012 eV (1%). A finer k-mesh moved such values by under 0.01 eV on average (under 1%), and by 0.17 eV at most.", "Energies are electronic ones, extrapolated to no smearing, with no zero-point, thermal or entropy terms and no spin–orbit coupling. They hold for this slab and coverage, and the slab's size wasn't varied for this case."], "reacting_bonds": {"site_and_mechanism": "at an OH bonded to one Si, with that group's own hydrogen, from a start that also touches an OH bonded to one Si (as the search began, since a pair that it drew together doesn't meet on the path)", "bonds_to_form": ["H109–N143", "W113–O105"], "bonds_to_break": ["O105–H109"], "pairs_that_the_search_drew_together": ["W113–O98"], "bonds_free_to_break_or_stay": ["W113–N143"]}, "outcome": "One saddle was found on the path. The path's largest rise is from the path's end to the products apart.", "values": [{"quantity": "barrier", "definition": "The energy of the saddle less that of the adsorbed complex. The path itself starts 0.16 eV above the latter, and no barrier between those two was calculated. In RPBE, another of the path's saddles or minima gives a larger value, which is the one given.", "eV": {"r²SCAN+rVV10": 0.16, "HSE06-D3(BJ)": 0.17, "rev-vdW-DF2": 0.13, "RPBE": 0.02, "ωB97M-V": 0.19}, "agreement": "The slab's 4 methods with dispersion span 0.06 eV, or 38% of r²SCAN+rVV10's value.", "zero_point_term_to_add_eV": {"r²SCAN+rVV10": -0.07}}, {"quantity": "saddle's energy from the gas", "definition": "The energy of the saddle less that of the reactants apart. It's negative where the saddle lies below the gas's level.", "eV": {"r²SCAN+rVV10": -1.05, "HSE06-D3(BJ)": -1.07, "rev-vdW-DF2": -0.94, "RPBE": 0.27, "ωB97M-V": -0.98}, "agreement": "The slab's 4 methods with dispersion agree on the sign, and span 0.13 eV, or 12% of r²SCAN+rVV10's value. RPBE, without dispersion, has the opposite sign to r²SCAN+rVV10."}, {"quantity": "reverse barrier", "definition": "The energy of the saddle less that of the path's end.", "eV": {"r²SCAN+rVV10": 0.75, "HSE06-D3(BJ)": 0.65, "rev-vdW-DF2": 0.56, "RPBE": -0.26, "ωB97M-V": 0.82}, "agreement": "The slab's 4 methods with dispersion span 0.26 eV, or 35% of r²SCAN+rVV10's value. RPBE, without dispersion, has the opposite sign to r²SCAN+rVV10.", "zero_point_term_to_add_eV": {"r²SCAN+rVV10": -0.18}}, {"quantity": "largest rise", "definition": "Each method's own largest rise from one state to a later one, between the reactants and the products, among the states that it calculated. In r²SCAN+rVV10 it's from the path's end to the products apart.", "eV": {"r²SCAN+rVV10": 0.67, "HSE06-D3(BJ)": 0.45, "rev-vdW-DF2": 0.49, "RPBE": 0.52, "ωB97M-V": 0.66}, "agreement": "The slab's 4 methods with dispersion span 0.22 eV, or 33% of r²SCAN+rVV10's value.", "zero_point_term_to_add_eV": {"r²SCAN+rVV10": -0.12}}, {"quantity": "adsorption energy", "definition": "The energy of the adsorbed complex less that of the reactants apart. It's negative where the gas binds, before it reacts. Only places near the reacting sites were searched.", "eV": {"r²SCAN+rVV10": -1.22, "HSE06-D3(BJ)": -1.24, "rev-vdW-DF2": -1.06, "RPBE": 0.36, "ωB97M-V": -1.17}, "agreement": "The slab's 4 methods with dispersion agree on the sign, and span 0.18 eV, or 15% of r²SCAN+rVV10's value. RPBE, without dispersion, has the opposite sign to r²SCAN+rVV10."}, {"quantity": "reaction energy", "definition": "The energy of the products apart less that of the reactants apart. It's negative where the step releases energy. The surface after was relaxed from this path's end, and may not be in its lowest form.", "eV": {"r²SCAN+rVV10": -1.14, "HSE06-D3(BJ)": -1.27, "rev-vdW-DF2": -1.01, "RPBE": -0.35, "ωB97M-V": -1.15}, "agreement": "The slab's 4 methods with dispersion agree on the sign, and span 0.26 eV, or 23% of r²SCAN+rVV10's value. RPBE, without dispersion, has the same sign as r²SCAN+rVV10."}, {"quantity": "reaction energy to the lowest product found", "definition": "The same equation's energy, to the lowest product of a separate search over sites and conformers, which a learned potential proposed and DFT relaxed. No path to that product was calculated. This case's series take this value. Its route or site, before it relaxed: at an OH bonded to one Si, with that group's own hydrogen, from a start that also touches an OH bonded to one Si. In it O98 is bonded to Si74 and W113; O106 is bonded to H110 and Si82; W113 is bonded to N132, N118, O98 and N143. It's the lower of the two in r²SCAN+rVV10, but in RPBE the product of the plain reaction energy lies lower.", "eV": {"r²SCAN+rVV10": -1.33, "HSE06-D3(BJ)": -1.48, "rev-vdW-DF2": -1.18, "RPBE": -0.31, "ωB97M-V": -1.35}, "agreement": "The slab's 4 methods with dispersion agree on the sign, and span 0.30 eV, or 23% of r²SCAN+rVV10's value. RPBE, without dispersion, has the same sign as r²SCAN+rVV10."}, {"quantity": "reaction energy before anything leaves", "definition": "The energy of the path's end less that of the reactants apart.", "eV": {"r²SCAN+rVV10": -1.8, "HSE06-D3(BJ)": -1.72, "rev-vdW-DF2": -1.5, "RPBE": 0.52, "ωB97M-V": -1.8}, "agreement": "The slab's 4 methods with dispersion agree on the sign, and span 0.30 eV, or 17% of r²SCAN+rVV10's value. RPBE, without dispersion, has the opposite sign to r²SCAN+rVV10."}, {"quantity": "desorption energy of what leaves", "definition": "The energy of the products apart less that of the path's end. It includes the surface's relaxation afterwards, and no barrier to it was searched for.", "eV": {"r²SCAN+rVV10": 0.67, "HSE06-D3(BJ)": 0.45, "rev-vdW-DF2": 0.49, "RPBE": -0.88, "ωB97M-V": 0.66}, "agreement": "The slab's 4 methods with dispersion agree on the sign, and span 0.22 eV, or 33% of r²SCAN+rVV10's value. RPBE, without dispersion, has the opposite sign to r²SCAN+rVV10.", "zero_point_term_to_add_eV": {"r²SCAN+rVV10": -0.12}}], "rate_constants": {"about": "log₁₀ of rates in s⁻¹ over one saddle at one site, by harmonic transition-state theory. Each takes its method's energies, and r²SCAN+rVV10's quantum vibrations of the atoms that the zero-point terms cover, with those under 50 cm⁻¹ raised to that. The spread is that of the methods with dispersion. It isn't the whole error, since tunnelling, other paths, anharmonic motion and the other atoms' entropy are left out. None is given where a barrier is too low for the theory, or from a molecule that the method binds by under 3kT. They haven't been checked against measurements, and aren't rates of growth or etching.", "tables": [{"of": "From the adsorbed complex over the saddle. The molecule can desorb instead, so this doesn't rank gases by how readily they react. In RPBE another saddle or minimum gives a larger rise, so there the step is probably slower. Another stretch of the step rises by more than this barrier, so the whole step can be slower.", "rates": [{"celsius": 100, "log10_per_second": {"r²SCAN+rVV10": 11.4, "HSE06-D3(BJ)": 11.3, "rev-vdW-DF2": 11.9, "RPBE": null, "ωB97M-V": 11.1}, "spread_in_decades": 0.8}, {"celsius": 200, "log10_per_second": {"r²SCAN+rVV10": 11.7, "HSE06-D3(BJ)": 11.7, "rev-vdW-DF2": null, "RPBE": null, "ωB97M-V": 11.5}}, {"celsius": 300, "log10_per_second": {"r²SCAN+rVV10": 11.9, "HSE06-D3(BJ)": 11.9, "rev-vdW-DF2": null, "RPBE": null, "ωB97M-V": 11.7}}, {"celsius": 400, "log10_per_second": {"r²SCAN+rVV10": 12.1, "HSE06-D3(BJ)": 12.1, "rev-vdW-DF2": null, "RPBE": null, "ωB97M-V": 11.9}}]}, {"of": "Backwards from the path's end over the saddle. The molecule can desorb instead, so this doesn't rank gases by how readily they react.", "rates": [{"celsius": 100, "log10_per_second": {"r²SCAN+rVV10": 5.4, "HSE06-D3(BJ)": 6.8, "rev-vdW-DF2": 8.0, "RPBE": null, "ωB97M-V": 4.4}, "spread_in_decades": 3.6}, {"celsius": 200, "log10_per_second": {"r²SCAN+rVV10": 7.1, "HSE06-D3(BJ)": 8.2, "rev-vdW-DF2": 9.2, "RPBE": null, "ωB97M-V": 6.3}, "spread_in_decades": 2.9}, {"celsius": 300, "log10_per_second": {"r²SCAN+rVV10": 8.3, "HSE06-D3(BJ)": 9.2, "rev-vdW-DF2": 10.0, "RPBE": null, "ωB97M-V": 7.6}, "spread_in_decades": 2.4}, {"celsius": 400, "log10_per_second": {"r²SCAN+rVV10": 9.1, "HSE06-D3(BJ)": 9.9, "rev-vdW-DF2": 10.5, "RPBE": null, "ωB97M-V": 8.5}, "spread_in_decades": 2.0}]}]}, "notes": ["Where two minima follow each other on the path, the saddle between them wasn't located. They can differ in conformation or in bonding."], "states": {"about": "All of these are r²SCAN+rVV10's, unless a key names another method. An atom's number is its place in the cell, and a bonded neighbour is any atom within about 1.3 times the sum of the covalent radii, which at a saddle can be a mere contact. Energies count from the surface before the step, with any arriving gas far away. An imaginary wavenumber is from DFT's curvature along a direction that the optimiser's model gave, so its size is a lower limit. Stiff vibrations are the harmonic ones above 1300 cm⁻¹, of the atoms around the reacting bonds alone. A slab's gap and edges are those of the whole thin slab at its k-points, surface states and underside included, so they aren't the material's own. Where a molecule has no bound empty level, its LUMO is a state of its box. The dipole is the whole cell's, and is positive where its positive end is on top.", "in_order": [{"state": "the surface before the step", "is": "a minimum", "lengths_Å": {"O105–H109": 0.96}, "stiff_vibrations_per_cm": [3733, 3803], "bonded_neighbours_Å": {"O98": "H102 0.97, Si74 1.63", "O105": "H109 0.96, Si81 1.63", "H109": "O105 0.96"}, "bader_charges_e": {"O98": -1.46, "O105": -1.45, "H109": 0.62}, "gap_eV": {"r²SCAN+rVV10": 6.72, "HSE06-D3(BJ)": 7.77}, "band_edges_from_the_vacuum_eV": {"r²SCAN+rVV10": {"highest_filled": -8.31, "lowest_empty": -1.59}, "HSE06-D3(BJ)": {"highest_filled": -9.17, "lowest_empty": -1.4}}, "dipole_e_Å": -0.08}, {"state": "the arriving gas", "is": "a molecule of WC₁₂H₃₀N₄", "lengths_Å": {"W113–N143": 1.96}, "bonded_neighbours_Å": {"W113": "N132 1.77, N118 1.77, N152 1.96, N143 1.96", "N143": "C142 1.45, C144 1.45, W113 1.96"}, "bader_charges_e": {"W113": 2.5, "N143": -1.22}, "homo_lumo_gap_eV": {"r²SCAN+rVV10": 4.03, "HSE06-D3(BJ)": 4.63}}, {"state": "the adsorbed complex", "is": "a minimum off the path, the lowest that was found with the gas whole, which may lie at another site", "energy_eV": -1.22, "lengths_Å": {"W113–N143": 2.01, "N143–H109": 1.73, "N132–H102": 1.83}, "bonded_neighbours_Å": {"H102": "O98 0.99", "H109": "O105 1.00", "W113": "N118 1.75, N132 1.78, N152 1.94, N143 2.01", "N132": "C129 1.45, W113 1.78", "N143": "C142 1.46, C144 1.47, W113 2.01"}, "bader_charges_e": {"H102": 0.63, "H109": 0.63, "W113": 2.48, "N132": -1.23, "N143": -1.22, "sum over the atoms from the gas": 0.13}, "gap_eV": {"r²SCAN+rVV10": 3.9, "HSE06-D3(BJ)": 4.79}, "dipole_e_Å": 0.75}, {"state": "the path's start", "is": "a minimum", "energy_eV": -1.05, "lengths_Å": {"H109–N143": 1.48, "W113–O105": 3.55, "O105–H109": 1.07, "W113–O98": 5.34, "W113–N143": 2.03}, "bonded_neighbours_Å": {"O98": "H102 0.97, Si74 1.63", "O105": "H109 1.07, Si81 1.61", "H109": "O105 1.07", "W113": "N118 1.76, N132 1.76, N152 1.94, N143 2.03", "N143": "C144 1.47, C142 1.47, W113 2.03"}, "bader_charges_e": {"O98": -1.46, "O105": -1.53, "H109": 0.61, "W113": 2.47, "N143": -1.21, "sum over the atoms from the gas": 0.15}, "gap_eV": {"r²SCAN+rVV10": 4.07, "HSE06-D3(BJ)": 4.99}, "dipole_e_Å": 0.47}, {"state": "the saddle", "is": "a saddle", "energy_eV": -1.05, "lengths_Å": {"H109–N143": 1.35, "W113–O105": 3.53, "O105–H109": 1.14, "W113–O98": 5.25, "W113–N143": 2.05}, "angles_deg": {"O105–H109–N143": 177, "W113–N143–H109": 101, "H109–O105–W113": 34, "N143–W113–O105": 44}, "imaginary_wavenumber_per_cm": 127, "bonded_neighbours_Å": {"O98": "H102 0.97, Si74 1.63", "O105": "H109 1.14, Si81 1.60", "H109": "O105 1.14, N143 1.35", "W113": "N118 1.76, N132 1.76, N152 1.94, N143 2.05", "N143": "H109 1.35, C144 1.47, C142 1.47, W113 2.05"}, "bader_charges_e": {"O98": -1.47, "O105": -1.54, "H109": 0.59, "W113": 2.47, "N143": -1.21}, "gap_eV": {"r²SCAN+rVV10": 4.11, "HSE06-D3(BJ)": 5.02}, "dipole_e_Å": 0.57}, {"state": "intermediate 1", "is": "a minimum", "energy_eV": -1.1, "lengths_Å": {"H109–N143": 1.1, "W113–O105": 3.46, "O105–H109": 1.46, "W113–O98": 5.14, "W113–N143": 2.1}}, {"state": "the path's end", "is": "a minimum", "energy_eV": -1.8, "lengths_Å": {"H109–N143": 1.02, "W113–O105": 2.05, "O105–H109": 2.4, "W113–O98": 3.94, "W113–N143": 2.25}, "bonded_neighbours_Å": {"O98": "H102 1.00, Si74 1.62", "O105": "Si81 1.58, W113 2.05", "H109": "N143 1.02", "W113": "N132 1.77, N118 1.81, N152 1.97, N143 2.25, O105 2.05", "N143": "H109 1.02, C144 1.47, C142 1.48, W113 2.25"}, "bader_charges_e": {"O98": -1.51, "O105": -1.54, "H109": 0.43, "W113": 2.59, "N143": -1.1}, "gap_eV": {"r²SCAN+rVV10": 3.57, "HSE06-D3(BJ)": 4.5}, "dipole_e_Å": 0.64}, {"state": "the surface after the step", "is": "a minimum", "lengths_Å": {"W113–O105": 1.92, "W113–O98": 3.68}, "stiff_vibrations_per_cm": [3140], "bonded_neighbours_Å": {"O98": "H102 0.99, Si74 1.62", "O105": "Si81 1.61, W113 1.92", "W113": "N132 1.74, N118 1.79, N152 1.94, O105 1.92"}, "bader_charges_e": {"O98": -1.51, "O105": -1.48, "W113": 2.56}, "gap_eV": {"r²SCAN+rVV10": 4.31, "HSE06-D3(BJ)": 5.21}, "band_edges_from_the_vacuum_eV": {"r²SCAN+rVV10": {"highest_filled": -5.66, "lowest_empty": -1.35}, "HSE06-D3(BJ)": {"highest_filled": -6.24, "lowest_empty": -1.03}}, "dipole_e_Å": 0.55}, {"state": "the leaving gas", "is": "a molecule of C₂H₇N", "lengths_Å": {"H109–N143": 1.01}, "bonded_neighbours_Å": {"H109": "N143 1.01", "N143": "H109 1.01, C142 1.45, C144 1.45"}, "bader_charges_e": {"H109": 0.34, "N143": -1.03}, "homo_lumo_gap_eV": {"r²SCAN+rVV10": 5.15, "HSE06-D3(BJ)": 5.61}}]}, "structures": {"about": "Positions in Å of the reacting groups and the atoms that hold them, with the vacuum along +z. The slab is periodic in its plane, so two bonded atoms may be printed a cell apart. The minima and saddles are r²SCAN+rVV10's.", "the path's start": "Si74 1.26 10.62 12.39; Si81 5.04 12.20 12.76; O98 1.54 11.29 13.85; H102 2.46 11.27 14.14; O105 4.74 11.37 14.10; H109 5.36 11.41 14.97; W113 5.33 12.91 17.24; C114 1.25 12.86 17.15; C115 2.34 12.25 18.03; C116 2.15 10.73 18.12; C117 2.30 12.87 19.43; N118 3.62 12.51 17.42; H119 1.25 12.38 16.17; H120 1.42 13.93 17.02; H121 0.27 12.72 17.60; H122 2.92 10.28 18.75; H123 1.17 10.50 18.55; H124 2.20 10.28 17.13; H125 2.46 13.95 19.37; H126 3.09 12.44 20.05; H127 1.34 12.69 19.90; C128 6.35 11.85 20.81; C129 6.65 13.18 20.11; C130 5.89 14.32 20.79; C131 8.16 13.46 20.15; N132 6.24 13.09 18.74; H133 5.28 11.64 20.77; H134 6.88 11.03 20.32; H135 6.66 11.89 21.86; H136 6.09 15.26 20.28; H137 4.82 14.13 20.77; H138 6.21 14.42 21.83; H139 8.70 12.65 19.64; H140 8.51 13.52 21.18; H141 8.38 14.40 19.64; C142 7.56 11.57 15.88; N143 6.15 11.35 16.22; C144 5.94 9.99 16.70; H145 7.88 10.84 15.13; H146 7.70 12.57 15.46; H147 8.21 11.47 16.76; H148 6.31 9.27 15.96; H149 4.87 9.81 16.85; H150 6.46 9.81 17.65; C151 4.53 15.05 15.25; N152 5.54 14.48 16.13; C153 6.74 15.31 16.18; H154 3.63 14.43 15.26; H155 4.90 15.11 14.23; H156 4.26 16.07 15.57; H157 7.45 14.91 16.90; H158 6.49 16.34 16.46; H159 7.22 15.34 15.20", "the saddle": "Si74 1.27 10.63 12.39; Si81 5.02 12.19 12.76; O98 1.57 11.30 13.84; H102 2.50 11.28 14.12; O105 4.71 11.35 14.09; H109 5.35 11.37 15.03; W113 5.26 12.88 17.23; C114 1.18 12.83 17.11; C115 2.26 12.22 18.00; C116 2.08 10.70 18.08; C117 2.20 12.83 19.40; N118 3.55 12.49 17.41; H119 1.19 12.36 16.12; H120 1.34 13.90 16.99; H121 0.19 12.67 17.55; H122 2.85 10.25 18.71; H123 1.10 10.45 18.49; H124 2.15 10.26 17.08; H125 2.35 13.91 19.35; H126 2.98 12.40 20.04; H127 1.23 12.63 19.86; C128 6.22 11.72 20.77; C129 6.57 13.06 20.11; C130 5.83 14.20 20.81; C131 8.08 13.30 20.18; N132 6.18 13.03 18.73; H133 5.14 11.54 20.70; H134 6.74 10.91 20.27; H135 6.51 11.72 21.82; H136 6.06 15.15 20.33; H137 4.75 14.05 20.75; H138 6.12 14.26 21.86; H139 8.61 12.50 19.66; H140 8.42 13.32 21.22; H141 8.34 14.25 19.71; C142 7.48 11.55 15.83; N143 6.07 11.32 16.18; C144 5.88 9.96 16.71; H145 7.82 10.78 15.13; H146 7.60 12.53 15.36; H147 8.12 11.51 16.72; H148 6.26 9.23 15.99; H149 4.82 9.78 16.87; H150 6.41 9.83 17.66; C151 4.47 15.04 15.26; N152 5.48 14.47 16.14; C153 6.68 15.29 16.21; H154 3.58 14.42 15.25; H155 4.86 15.10 14.24; H156 4.20 16.05 15.58; H157 7.39 14.88 16.93; H158 6.43 16.32 16.49; H159 7.16 15.33 15.22", "the path's end": "Si74 1.27 10.60 12.41; Si81 5.08 12.25 12.85; O98 1.48 11.29 13.85; H102 2.11 10.91 14.52; O105 4.91 11.57 14.27; H109 6.23 9.62 14.71; W113 4.59 11.15 16.26; C114 0.88 10.51 17.04; C115 1.99 9.52 16.67; C116 1.44 8.45 15.72; C117 2.50 8.84 17.93; N118 3.05 10.24 15.98; H119 0.45 10.97 16.15; H120 1.29 11.30 17.68; H121 0.09 10.00 17.59; H122 2.23 7.76 15.41; H123 0.66 7.86 16.22; H124 0.99 8.89 14.83; H125 2.84 9.59 18.64; H126 3.34 8.18 17.71; H127 1.71 8.25 18.40; C128 5.45 9.38 19.84; C129 5.48 10.83 19.32; C130 4.51 11.66 20.18; C131 6.90 11.38 19.47; N132 5.05 10.91 17.95; H133 4.45 8.97 19.82; H134 6.10 8.73 19.26; H135 5.80 9.37 20.87; H136 4.55 12.71 19.92; H137 3.49 11.31 20.04; H138 4.77 11.55 21.24; H139 7.62 10.76 18.93; H140 7.19 11.40 20.52; H141 6.97 12.40 19.08; C142 7.55 10.85 15.65; N143 6.39 9.94 15.67; C144 6.66 8.75 16.50; H145 8.47 10.30 15.43; H146 7.39 11.62 14.90; H147 7.64 11.32 16.63; H148 7.48 8.18 16.06; H149 5.76 8.13 16.56; H150 6.94 9.08 17.49; C151 3.34 13.77 15.53; N152 4.19 13.07 16.46; C153 4.65 13.97 17.49; H154 2.91 13.08 14.81; H155 3.89 14.54 14.96; H156 2.53 14.28 16.07; H157 5.39 13.49 18.13; H158 3.81 14.32 18.12; H159 5.11 14.86 17.04"}, "run_times": ["search for the step's paths with the learned potential PET-MAD and D3(BJ) (159 atoms): 7,416 s on 16 vCPUs (AMD EPYC).", "first guesses at the step's saddles with the learned potential PET-MAD and D3(BJ) (159 atoms): 710 s on 16 vCPUs (AMD EPYC).", "searches for saddles and their ends with a learned potential, and not DFT, 3 runs (159 atoms): 23 to 380 s each on one shared H100.", "turning groups about their bonds, with no energies: 3 s on 4 vCPUs (AMD EPYC).", "relaxations with a learned potential, and not DFT, 2 runs (149 to 159 atoms): 42 to 48 s each on one shared H100.", "checks of the proposed structures with the learned potential PET-MAD and D3(BJ), 2 runs (159 atoms): 83 to 603 s each on 8 vCPUs (AMD EPYC).", "r²SCAN+rVV10 relaxation in our DFT code, with the learned potential PET-MAD choosing the steps, 12 runs (112 to 159 atoms): 39 to 207 s each on 16 vCPUs (AMD EPYC, Intel Xeon).", "r²SCAN+rVV10 single point in our DFT code, with a search for lower electronic states, 16 runs (112 to 159 atoms): 45 to 174 s each on 16 vCPUs (AMD EPYC).", "r²SCAN+rVV10 relaxation of a molecule in our DFT code, with the learned potential PET-MAD choosing the steps (47 atoms): 56 s on 16 vCPUs (AMD EPYC).", "r²SCAN+rVV10 single point of a molecule in our DFT code, with a search for lower electronic states (47 atoms): 54 s on 16 vCPUs (AMD EPYC).", "r²SCAN+rVV10 search for saddles and their ends in our DFT code, with the learned potential PET-MAD choosing the steps (159 atoms): 2,980 s on 16 vCPUs (AMD EPYC).", "search for the lowest product with the learned potential PET-MAD and D3(BJ) (159 atoms): 858 s on 16 vCPUs (AMD EPYC).", "r²SCAN+rVV10 relaxation of a molecule in our DFT code, with the learned potential PET-MAD choosing the steps, 2 runs (10 atoms): 21 to 31 s each on 8 vCPUs (AMD EPYC).", "r²SCAN+rVV10 single point of a molecule in our DFT code, with a search for lower electronic states, 2 runs (10 atoms): 19 to 27 s each on 8 vCPUs (AMD EPYC).", "rev-vdW-DF2 single point in our DFT code, with a search for lower electronic states, 2 runs (112 to 149 atoms): 35 to 76 s each on 16 vCPUs (AMD EPYC).", "RPBE single point in our DFT code, with a search for lower electronic states, 2 runs (112 to 149 atoms): 21 to 55 s each on 16 vCPUs (AMD EPYC).", "HSE06-D3(BJ) single point in our DFT code, with a search for lower electronic states, 2 runs (112 to 149 atoms): 14 to 17 s each on one H200.", "ωB97M-V single point in our DFT code, with a search for lower electronic states, 2 runs (112 to 149 atoms): 28 to 30 s each on one H200.", "rev-vdW-DF2 single point of a molecule in our DFT code, with a search for lower electronic states (47 atoms): 45 s on 16 vCPUs (AMD EPYC).", "RPBE single point of a molecule in our DFT code, with a search for lower electronic states (47 atoms): 26 s on 16 vCPUs (AMD EPYC).", "HSE06-D3(BJ) single point of a molecule in our DFT code, with a search for lower electronic states (47 atoms): 17 s on one H200.", "ωB97M-V single point of a molecule in our DFT code, with a search for lower electronic states (47 atoms): 39 s on one H200.", "rev-vdW-DF2 single point of a molecule in our DFT code, with a search for lower electronic states (10 atoms): 15 s on 8 vCPUs (AMD EPYC).", "RPBE single point of a molecule in our DFT code, with a search for lower electronic states (10 atoms): 8 s on 8 vCPUs (AMD EPYC).", "HSE06-D3(BJ) single point of a molecule in our DFT code, with a search for lower electronic states (10 atoms): 19 s on 8 vCPUs (AMD EPYC).", "ωB97M-V single point of a molecule in our DFT code, with a search for lower electronic states (10 atoms): 45 s on 8 vCPUs (AMD EPYC).", "rev-vdW-DF2 single points on 5 structures in our DFT code, with a search for lower electronic states (159 atoms): 459 s on 16 vCPUs (AMD EPYC).", "RPBE single points on 5 structures in our DFT code, with a search for lower electronic states (159 atoms): 389 s on 16 vCPUs (AMD EPYC).", "HSE06-D3(BJ) single points on 5 structures in our DFT code, with a search for lower electronic states (159 atoms): 70 s on one H100.", "ωB97M-V single points on 5 structures in our DFT code, with a search for lower electronic states (159 atoms): 205 s on one H100.", "r²SCAN+rVV10 force constants by finite differences in our DFT code, 7 runs (47 to 159 atoms): 372 to 1,842 s each on 16 vCPUs (AMD EPYC, Intel Xeon).", "r²SCAN+rVV10 force constants by finite differences in our DFT code (10 atoms): 179 s on 8 vCPUs (AMD EPYC)."]}